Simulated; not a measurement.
{"formula": "La4NbN5", "space_group": "I4", "property": "plasma frequency and Fermi velocity", "method": {"name": "r²SCAN", "program": "The DFT code and BoltzTraP2 26.3.1", "known_error": "In our tests on 28 metals, its plasma frequencies missed the measured ones by 13% in the median and were mostly too high, most of all in the magnets Fe and FeSn, at 1.7 and 2.6 times the measured."}, "notes": ["BoltzTraP2 interpolated the bands from 168 irreducible k-points. The sums over the Fermi surface are at 300 K, without spin–orbit coupling. The plasma frequency is Drude's, unscreened. All electrons are taken to have one mean free path λ, which isn't calculated. Correlations that make electrons heavier are left out."], "structure": {"cell": {"a": 7.963, "c": 5.322}, "sites": [["La", "8c", 0.1089, 0.3046, 0], ["Nb", "2a", 0, 0, 0.4411], ["N", "2a", 0, 0, 0.0857], ["N", "8c", 0.0879, 0.258, 0.4948]], "relaxed_in": "r²SCAN", "starting_structure": "a calculated one from the Alexandria database"}, "values": {"plasma_frequency_eV": 3.34, "rms_fermi_velocity_1e5_m_per_s": 4.72, "resistivity_times_mean_free_path_1e-16_ohm_m2": 21.1, "lowest_plasma_frequency_eV": 3.04, "highest_plasma_frequency_eV": 3.88, "resistivity_times_mean_free_path_along_best_axis_1e-16_ohm_m2": 16.2, "resistivity_times_mean_free_path_along_worst_axis_1e-16_ohm_m2": 24.9}, "ground_state": {"method": "r²SCAN", "program": "dft", "energy_above_hull_meV_per_atom": 38, "magnetic_order": "none"}, "notes_on_the_results": {"notes": ["The plasma frequency is 3.04 eV in the ab plane and 3.88 along c, with a root mean square of 3.34. On their own k-mesh, these sums have 0.32 states per eV and atom at the Fermi level.", "The resistivity times λ is 24.9 × 10⁻¹⁶ Ω m² in the ab plane and 16.2 along c, with a harmonic mean of 21.1."]}, "run_times": {"this_property": ["r²SCAN single point with band energies (10 atoms, 256 k-points, bands at 60 k-points): 29 s on 4 vCPUs (AMD EPYC).", "r²SCAN single point with band energies, 2 runs (10 atoms, 256 k-points): 18 s (bands at 168 k-points) and 26 s (bands at 320 k-points) on 16 vCPUs (AMD EPYC).", "BoltzTraP2, band interpolation and Boltzmann transport, 2 runs (10 atoms, 3 bands): 3 s (60 irreducible k-points) and 3 s (168 irreducible k-points) on 4 vCPUs (AMD EPYC).", "Together these used 14 vCPU-minutes."]}}